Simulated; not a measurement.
{"material": "Hf0.5Zr0.5O2 with N on 3.12% of the anion sites and compensating vacancies on 1.56% of the O sites, as a (111) film at 0% biaxial strain", "wanted": "its permittivity, stiffness and piezoelectric constants", "series": ["Fluorite oxides with 2 N on anion sites and 1 anion vacancy, in a cell of 32 formula units, as a (111) film at 0% strain: the host changes", "Hf0.5Zr0.5O2 with 2 N on anion sites and 1 anion vacancy, in a cell of 32 formula units, as a (111) film: the strain changes"], "method": "Plane-wave PAW DFT in our DFT code, at 0 K, in a neutral periodic cell of 32 formula units, Hf16Zr16O61N2, with a smooth cutoff centred at 570 eV (510 in HSE06). Structures were searched with the learned potential PET-MAD, and relaxed on the forces of r²SCAN+rVV10. The cations are in one fixed quasi-random arrangement. Vacancies and guest anions are on the lowest sites that a search of each stress-free phase found. The search for the tetragonal phase leans against forms in which Hf and Zr lose their eighth bond, so such a form can lie lower. The film is a bulk cell with no surfaces, whose plane is held at this strain from the same composition's stress-free polar phase (positive is tensile). It can stretch and shear out of that plane. The other phases are clamped to that plane, each in the lowest of the orientations that fit it best. One that wasn't found may last in an orientation that fits less well. Values in r²SCAN, PBEsol and LDA are each relaxed again in that functional, on its own lattice. Gaps are between the last filled and the first empty level on four k-points that include Γ, after a search for lower electronic states, and HSE06's are on the r²SCAN+rVV10 structures. Optical permittivities and Born charges are by perturbation theory, on k-points that our DFT code refines. The ions' harmonic response, the stiffness and the Berry phases are by finite differences on the k-point (¼, ¼, ¼).", "definitions": "Permittivities are relative and at fixed strain, stiffnesses are at fixed field, and piezoelectric constants are the proper ones. All are those of one domain, with no part from moving walls, hopping defects or a change of phase. Axes 1, 2 and 3 are x, y and z, which lie along or near each cell's a, b and c. In the polar phase a is the long axis, and c points along the polarisation as counted from the fluorite structure. The tetragonal phase has a cell like the fluorite's, and its fourfold axis is that of its largest shift, which is usually a. d33f is along the normal of the film, with the plane across it clamped. A mean is a third of the trace. Stiffnesses are the slopes of the stress in the strained state, and C13 is that of σ3. The effective polar frequency is that at which one vibration with all the Born charges' strength would give the ions' part of the permittivity. The shifts are means along axis 3, for a field or a strain along it, and linearity is tested only there. Coordinations are Hoppe's effective ones.", "known_errors": ["Mean errors of r²SCAN+rVV10 against measurements at room temperature, with marks that were set beforehand: monoclinic and polar fluorites' static permittivity, 17% on 4 values (mark 25%); bulk yttria-stabilised zirconia's static permittivity, 21% on 4 values (mark 20%) and 44% on 1 change with doping, which misses; doped tetragonal and cubic films' static permittivity, 41% on 6 values (mark 25%), which misses; yttria-stabilised zirconia's optical permittivity, 9% on 1 value (mark 10%).", "For HfO2 and its alloys alone, the sizes were off by these amounts: static permittivity −31 to +145% (8 values).", "For ZrO2 and its alloys alone, the sizes were off by these amounts: static permittivity −11 to +27% (6 values); optical permittivity +9% (1 value).", "Laboratories differ by up to about half on these permittivities. Stiffnesses, piezoelectric constants, strained films and uncompensated vacancies weren't checked against measurements.", "Against denser k-meshes, in one or two doped cells, the semilocal permittivities, stiffnesses and e33 moved by 0.2% at most, and the shears' e by under 2%, but the one k-point splits tetragonal HfO2's two equal principal values by up to 6%.", "In 16 polar cells VASP, along our DFT code's patterns of shifts, differed on average by 2.9% in the ions' part of ε33, 3.7% in e33 and 0.6% in C33.", "In 3 doped hafnias, the standard deviation between two or three quasi-random arrangements was 0 to 2% in the monoclinic phase's mean static permittivity, 1 to 5% in the polar one's, 18 to 39% in the tetragonal one's and 7 to 43% in e33.", "In 5 doped zirconias, the standard deviation between two or three quasi-random arrangements was 0 to 1% in the monoclinic phase's mean static permittivity, 1 to 10% in the polar one's, 2 to 7% in the tetragonal one's and 3 to 32% in e33."], "doubts": ["Some of these results are doubtful; see the notes after them."], "phases": {"polar orthorhombic (Pca2₁)": {"mean_static_permittivity": {"r²SCAN+rVV10": 22.8, "r²SCAN": 23.5, "PBEsol": 24.1, "LDA": 22.7}, "static_permittivity_normal_to_the_film": {"r²SCAN+rVV10": 22.7, "r²SCAN": 23.4, "PBEsol": 24.0, "LDA": 22.7}, "static_permittivity_11_22_33": {"r²SCAN+rVV10": [20.2, 24.0, 24.2], "r²SCAN": [20.7, 24.8, 24.9], "PBEsol": [21.4, 25.8, 25.1], "LDA": [20.3, 24.3, 23.6]}, "mean_optical_permittivity": {"r²SCAN+rVV10": 4.97, "r²SCAN": 4.95, "PBEsol": 5.41, "LDA": 5.42}, "e33_C_per_m2": {"r²SCAN+rVV10": -1.17, "r²SCAN": -1.04, "PBEsol": -1.12, "LDA": -1.27}, "e31_C_per_m2": {"r²SCAN+rVV10": -1.37, "r²SCAN": -1.62, "PBEsol": -1.32, "LDA": -1.02}, "e32_C_per_m2": {"r²SCAN+rVV10": -1.46, "r²SCAN": -1.46, "PBEsol": -1.4, "LDA": -1.35}, "e15_C_per_m2": {"r²SCAN+rVV10": -0.19, "r²SCAN": -0.24, "PBEsol": -0.19, "LDA": -0.12}, "e24_C_per_m2": {"r²SCAN+rVV10": 0.65, "r²SCAN": 0.64, "PBEsol": 0.69, "LDA": 0.71}, "d33f_pm_per_V": {"r²SCAN+rVV10": -1.63, "r²SCAN": -1.82, "PBEsol": -1.56, "LDA": -1.26}, "C11_C22_C33_GPa": {"r²SCAN+rVV10": [389, 397, 400], "r²SCAN": [369, 395, 401], "PBEsol": [375, 381, 384], "LDA": [409, 400, 399]}, "C23_C13_C12_GPa": {"r²SCAN+rVV10": [134, 118, 152], "r²SCAN": [132, 110, 142], "PBEsol": [131, 117, 149], "LDA": [140, 133, 167]}, "C44_C55_C66_GPa": {"r²SCAN+rVV10": [87, 88, 122], "r²SCAN": [86, 83, 118], "PBEsol": [81, 83, 116], "LDA": [86, 91, 125]}, "gap_eV": {"r²SCAN+rVV10": 3.67, "r²SCAN": 3.72, "PBEsol": 3.3, "LDA": 3.27, "HSE06": 4.64}, "lattice_constants_A": {"r²SCAN+rVV10": [5.255, 5.043, 5.081], "r²SCAN": [5.27, 5.054, 5.095], "PBEsol": [5.247, 5.037, 5.073], "LDA": [5.202, 5.0, 5.032]}, "what_explains_them_in_r²SCAN+rVV10": {"angles_deg": [90.0, 89.9, 89.9], "volume_per_cation_site_A3": 33.66, "density_g_per_cm3": 8.2, "by_element": {"Hf": {"coordination": 6.7, "bond_A": 2.135, "bader_charge_e": 2.72, "mean_born_charge_e": 5.21, "shift_against_O_pm_per_MV_per_cm": 0.77, "shift_against_O_pm_per_percent_of_strain": -0.92}, "Zr": {"coordination": 6.6, "bond_A": 2.144, "bader_charge_e": 2.67, "mean_born_charge_e": 5.28, "shift_against_O_pm_per_MV_per_cm": 0.82, "shift_against_O_pm_per_percent_of_strain": -0.98}, "O": {"coordination": 3.4, "bond_A": 2.139, "bader_charge_e": -1.36, "mean_born_charge_e": -2.65}, "N": {"coordination": 3.8, "bond_A": 2.131, "bader_charge_e": -1.71, "mean_born_charge_e": -3.11, "shift_against_O_pm_per_MV_per_cm": 0.39, "shift_against_O_pm_per_percent_of_strain": -0.8}}, "mean_stress_in_the_plane_GPa": 0.5, "anions'_mean_polar_shift_A": 0.273, "vacancies'_and_guest_anions'_sites": [{"what": "N", "bonded_sites": ["Hf", "Zr", "Zr", "Zr"], "nearest_vacancy_A": 4.2}, {"what": "N", "bonded_sites": ["Hf", "Hf", "Hf", "Zr"], "nearest_vacancy_A": 2.5}, {"what": "anion vacancy", "bonded_sites": ["Hf", "Zr", "Zr"]}], "effective_polar_frequency_per_cm": 311, "ions'_part_of_the_permittivity_33": {"linear": 19.3, "between fields of ±1 MV/cm": 19.3}, "with_the_ions_clamped": {"e33_C_per_m2": 0.61, "C33_GPa": 439}, "ions'_part_of_e33_C_per_m2": {"linear": -1.78, "between strains of ±0.5%": -1.78}}}, "tetragonal (P4₂/nmc)": {"orientation": "It has its fourfold axis at about 55° to the film's normal.", "mean_static_permittivity": {"r²SCAN+rVV10": 56.4, "r²SCAN": 51.4, "PBEsol": 63.0, "LDA": 42.0}, "static_permittivity_normal_to_the_film": {"r²SCAN+rVV10": 64.6, "r²SCAN": 43.4, "PBEsol": 75.0, "LDA": 42.9}, "static_permittivity's_principal_values": {"r²SCAN+rVV10": [19.5, 64.4, 85.2], "r²SCAN": [19.9, 45.5, 89.0], "PBEsol": [20.9, 69.0, 99.0], "LDA": [20.8, 50.1, 55.2]}, "mean_optical_permittivity": {"r²SCAN+rVV10": 5.03, "r²SCAN": 4.98, "PBEsol": 5.48, "LDA": 5.51}, "gap_eV": {"r²SCAN+rVV10": 4.16, "r²SCAN": 4.18, "PBEsol": 3.69, "LDA": 3.61, "HSE06": 5.18}, "lattice_constants_A": {"r²SCAN+rVV10": [5.17, 5.072, 5.083], "r²SCAN": [5.196, 5.091, 5.109], "PBEsol": [5.156, 5.066, 5.076], "LDA": [5.099, 5.025, 5.036]}, "share_of_Hf_and_Zr_with_eight_bonds_of_those_that_vacancies_allow": {"r²SCAN+rVV10": 0.86, "r²SCAN": 0.61, "PBEsol": 0.86, "LDA": 0.93}, "what_explains_them_in_r²SCAN+rVV10": {"angles_deg": [89.6, 90.9, 90.5], "volume_per_cation_site_A3": 33.32, "density_g_per_cm3": 8.284, "by_element": {"Hf": {"coordination": 6.6, "bond_A": 2.139, "bader_charge_e": 2.73, "mean_born_charge_e": 5.29, "shift_against_O_pm_per_MV_per_cm": 4.52}, "Zr": {"coordination": 6.7, "bond_A": 2.16, "bader_charge_e": 2.68, "mean_born_charge_e": 5.36, "shift_against_O_pm_per_MV_per_cm": 3.26}, "O": {"coordination": 3.4, "bond_A": 2.149, "bader_charge_e": -1.36, "mean_born_charge_e": -2.69}, "N": {"coordination": 3.9, "bond_A": 2.162, "bader_charge_e": -1.76, "mean_born_charge_e": -3.28, "shift_against_O_pm_per_MV_per_cm": 1.62}}, "mean_stress_in_the_plane_GPa": 0.7, "anions'_mean_tetragonal_shift_along_a_b_c_A": [0.25, 0.01, 0.01], "vacancies'_and_guest_anions'_sites": [{"what": "N", "bonded_sites": ["Hf", "Hf", "Zr", "Zr"], "nearest_vacancy_A": 2.6}, {"what": "anion vacancy", "bonded_sites": ["Hf", "Hf", "Hf", "Zr"]}, {"what": "N", "bonded_sites": ["Hf", "Hf", "Zr", "Zr"], "nearest_vacancy_A": 2.6}], "effective_polar_frequency_per_cm": 185, "ions'_part_of_the_permittivity_33": {"linear": 72.4, "between fields of ±1 MV/cm": 93.1}}}, "monoclinic (P2₁/c)": {"orientation": "It has its long axis (when stress-free) at about 55° to the film's normal, its twofold axis at about 55° to the film's normal and the normal within its acute angle.", "mean_static_permittivity": {"r²SCAN+rVV10": 25.2, "r²SCAN": 25.5, "PBEsol": 25.3, "LDA": 23.9}, "static_permittivity_normal_to_the_film": {"r²SCAN+rVV10": 21.3, "r²SCAN": 21.5, "PBEsol": 21.8, "LDA": 20.9}, "static_permittivity's_principal_values": {"r²SCAN+rVV10": [16.8, 23.6, 35.2], "r²SCAN": [17.1, 24.3, 35.2], "PBEsol": [17.6, 24.3, 34.1], "LDA": [17.1, 22.9, 31.8]}, "mean_optical_permittivity": {"r²SCAN+rVV10": 4.8, "r²SCAN": 4.77, "PBEsol": 5.21, "LDA": 5.22}, "gap_eV": {"r²SCAN+rVV10": 3.78, "r²SCAN": 3.83, "PBEsol": 3.4, "LDA": 3.35, "HSE06": 4.79}, "lattice_constants_A": {"r²SCAN+rVV10": [5.081, 5.178, 5.389], "r²SCAN": [5.093, 5.191, 5.412], "PBEsol": [5.077, 5.174, 5.385], "LDA": [5.037, 5.136, 5.329]}, "what_explains_them_in_r²SCAN+rVV10": {"angles_deg": [85.3, 88.4, 90.4], "volume_per_cation_site_A3": 35.31, "density_g_per_cm3": 7.817, "by_element": {"Hf": {"coordination": 6.2, "bond_A": 2.119, "bader_charge_e": 2.71, "mean_born_charge_e": 5.2, "shift_against_O_pm_per_MV_per_cm": 0.52}, "Zr": {"coordination": 6.2, "bond_A": 2.132, "bader_charge_e": 2.68, "mean_born_charge_e": 5.28, "shift_against_O_pm_per_MV_per_cm": 0.54}, "O": {"coordination": 3.2, "bond_A": 2.127, "bader_charge_e": -1.36, "mean_born_charge_e": -2.64}, "N": {"coordination": 3.7, "bond_A": 2.138, "bader_charge_e": -1.75, "mean_born_charge_e": -3.16, "shift_against_O_pm_per_MV_per_cm": 0.06}}, "mean_stress_in_the_plane_GPa": 3.4, "vacancies'_and_guest_anions'_sites": [{"what": "N", "bonded_sites": ["Hf", "Hf", "Hf", "Zr"], "nearest_vacancy_A": 2.6}, {"what": "anion vacancy", "bonded_sites": ["Hf", "Hf", "Zr"]}, {"what": "N", "bonded_sites": ["Hf", "Hf", "Zr", "Zr"], "nearest_vacancy_A": 4.0}], "effective_polar_frequency_per_cm": 287, "ions'_part_of_the_permittivity_33": {"linear": 13.2, "between fields of ±1 MV/cm": 13.3}}}}, "r²SCAN+rVV10_structure_of_the_polar_phase": {"cell_A": [[10.51, 0.003, -0.001], [0.015, 10.086, -0.001], [0.015, 0.003, 10.162]], "fractional_positions": {"Hf": "0.9813 0.9904 0.9991; 0.9836 0.9907 0.5008; 0.0123 0.7552 0.2491; 0.9851 0.4904 0.5006; 0.0164 0.2589 0.7500; 0.7353 0.7565 0.4993; 0.7318 0.2582 0.5010; 0.5182 0.7552 0.7546; 0.5124 0.7666 0.2535; 0.4857 0.4929 0.9990; 0.4839 0.4935 0.5002; 0.5151 0.2581 0.7496; 0.2502 0.9828 0.2424; 0.2335 0.7551 0.9976; 0.2392 0.7641 0.4922; 0.2354 0.2587 0.0010", "Zr": "0.0168 0.7563 0.7464; 0.9852 0.4909 0.9997; 0.0176 0.2587 0.2506; 0.7667 0.9922 0.7519; 0.7657 0.9920 0.2530; 0.7322 0.7581 0.0037; 0.7655 0.4901 0.7493; 0.7652 0.4922 0.2517; 0.7340 0.2609 0.0001; 0.4830 0.9898 0.0008; 0.4882 0.9798 0.5153; 0.5268 0.2788 0.2369; 0.2638 0.9909 0.7508; 0.2665 0.4915 0.7484; 0.2669 0.4928 0.2496; 0.2367 0.2576 0.5018", "O": "0.8660 0.8561 0.8757; 0.8848 0.8555 0.6237; 0.8665 0.8540 0.3752; 0.8822 0.8558 0.1261; 0.9353 0.5887 0.8168; 0.8187 0.5886 0.5675; 0.9377 0.5877 0.3214; 0.8188 0.5919 0.0696; 0.8671 0.3554 0.8735; 0.8843 0.3532 0.6244; 0.8668 0.3518 0.3756; 0.8882 0.3554 0.1250; 0.9335 0.0918 0.8220; 0.8166 0.0890 0.5686; 0.9332 0.0910 0.3226; 0.8187 0.0909 0.0729; 0.6160 0.8936 0.8770; 0.6358 0.8881 0.6301; 0.6204 0.8954 0.3809; 0.6299 0.8962 0.1301; 0.6846 0.6588 0.8213; 0.5688 0.6584 0.5722; 0.6832 0.6641 0.3190; 0.5622 0.6654 0.0670; 0.6146 0.3938 0.8714; 0.6337 0.3920 0.6247; 0.6215 0.3993 0.3798; 0.6814 0.1596 0.8187; 0.5659 0.1590 0.5711; 0.6669 0.1541 0.3258; 0.5694 0.1554 0.0730; 0.3653 0.8544 0.8745; 0.3844 0.8488 0.6295; 0.3772 0.8520 0.1207; 0.4344 0.5884 0.8172; 0.3166 0.5914 0.5646; 0.4339 0.5939 0.3215; 0.3157 0.5886 0.0668; 0.3664 0.3538 0.8734; 0.3854 0.3579 0.6238; 0.3723 0.3525 0.3725; 0.3810 0.3582 0.1204; 0.4323 0.0899 0.8227; 0.3228 0.0924 0.5735; 0.3241 0.0961 0.0857; 0.1150 0.8936 0.8728; 0.1366 0.8944 0.6195; 0.1093 0.8922 0.3711; 0.1278 0.8892 0.1198; 0.1844 0.6589 0.8197; 0.0699 0.6593 0.5655; 0.1872 0.6655 0.3141; 0.0668 0.6577 0.0703; 0.1171 0.3916 0.8752; 0.1328 0.3932 0.6252; 0.1187 0.3941 0.3752; 0.1358 0.3914 0.1248; 0.1832 0.1585 0.8239; 0.0687 0.1570 0.5729; 0.1939 0.1564 0.3238; 0.0723 0.1533 0.0739", "N": "0.6332 0.3987 0.1241; 0.3716 0.8869 0.3713"}}, "notes_on_the_results": {"doubts": ["In r²SCAN the tetragonal cell has distorted with the cell's own period, and only 61% of the Hf and Zr that could have eight bonds keep them. That can halve its permittivity. The other methods are in a less distorted form.", "The tetragonal phase's ions don't respond linearly to fields of ±1 MV/cm in r²SCAN+rVV10, so its linear values may hold only for much smaller ones.", "In every method the monoclinic cell lies 28 to 32% of the way from the pure phase to the tetragonal phase, so its permittivity can be far from an undistorted one's."]}, "run_times": ["one phase's search with PET-MAD, and its r²SCAN+rVV10 relaxations in our DFT code, 6 runs (95 atoms): 848 to 4,438 s each on 8 vCPUs (AMD EPYC).", "one phase's r²SCAN+rVV10 relaxations in our DFT code as a clamped film, with starts and steps from PET-MAD, 3 runs (95 atoms): 169 to 707 s each on 8 vCPUs (AMD EPYC, Intel Xeon).", "r²SCAN+rVV10 relaxations and responses to fields and strains, for 3 phases, in our DFT code (95 atoms): 5,726 s on 16 vCPUs (AMD EPYC 9755).", "the phases relaxed again in r²SCAN, in our DFT code, with steps from PET-MAD (95 atoms): 238 s on 8 vCPUs (AMD EPYC).", "r²SCAN relaxations and responses to fields and strains, for 3 phases, in our DFT code (95 atoms): 1,326 s on 16 vCPUs (AMD EPYC).", "the phases relaxed again in PBEsol, in our DFT code, with steps from PET-MAD (95 atoms): 183 s on 8 vCPUs (AMD EPYC).", "PBEsol relaxations and responses to fields and strains, for 3 phases, in our DFT code (95 atoms): 1,478 s on 16 vCPUs (AMD EPYC).", "the phases relaxed again in LDA, in our DFT code, with steps from PET-MAD (95 atoms): 168 s on 8 vCPUs (AMD EPYC).", "LDA relaxations and responses to fields and strains, for 3 phases, in our DFT code (95 atoms): 1,258 s on 16 vCPUs (AMD EPYC).", "HSE06 single points in our DFT code, with a search for lower electronic states (95 atoms): 29 s on one H100."]}